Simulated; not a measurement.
{"formula": "Cu3GeCl2F6", "space_group": "C2/m", "property": "plasma frequency and Fermi velocity", "method": {"name": "r²SCAN+U (U = 3 eV on Cu)", "program": "Our DFT code and BoltzTraP2 26.3.1", "known_error": "In our tests on 28 metals, its plasma frequencies missed the measured ones by 13% in the median and were mostly too high, most of all in the magnets Fe and FeSn, at 1.7 and 2.6 times the measured."}, "notes": ["BoltzTraP2 interpolated the bands from 922 irreducible k-points. The sums over the Fermi surface are at 300 K, without spin–orbit coupling. The plasma frequency is Drude's, unscreened. All electrons are taken to have one mean free path λ, which isn't calculated. Correlations that make electrons heavier are left out.", "These figures depend on the U, and this method can leave a real Mott insulator metallic.", "These are the figures of the magnetic order that is given, and can change much with that order.", "The remaining notes are on the crystal's structure and ground state.", "r²SCAN+U can choose the wrong magnetic order, or give one to a crystal that really has none."], "caution": "Some of these results are doubtful; see the notes after them.", "values": {"plasma_frequency_eV": 0.69, "rms_fermi_velocity_1e5_m_per_s": 1.18, "resistivity_times_mean_free_path_1e-16_ohm_m2": 138, "lowest_plasma_frequency_eV": 0.36, "highest_plasma_frequency_eV": 0.99, "resistivity_times_mean_free_path_along_best_axis_1e-16_ohm_m2": 80.0, "resistivity_times_mean_free_path_along_worst_axis_1e-16_ohm_m2": 357, "spin_polarisation_of_current_percent": -100}, "structure": {"cell": {"a": 12.076, "b": 5.996, "c": 4.631, "beta": 92.21}, "sites": [["Cu", "2a", 0, 0, 0], ["Cu", "4f", 0.25, 0.25, 0.5], ["Ge", "2d", 0, 0.5, 0.5], ["Cl", "4i", 0.1806, 0, 0.1837], ["F", "4i", 0.3732, 0, 0.6929], ["F", "8j", 0.0578, 0.2831, 0.7327]], "relaxed_in": "r²SCAN+U (U = 3 eV on Cu)", "starting_structure": "a calculated one from the Alexandria database"}, "ground_state": {"method": "r²SCAN+U", "program": "our DFT code", "energy_above_hull_meV_per_atom": 67, "magnetic_order": "ferromagnetic"}, "repeats": [{"of": "a sum over the Fermi surface", "report": ["Fermi surface at 300 K, on the structure that our DFT code relaxed, by BoltzTraP2 on VASP's bands in r²SCAN+U without spin–orbit coupling.", "The plasma frequency is 0.86 eV at 16° from [101], 0.40 along b and 0.29 at 32° from [10−1], with a root mean square of 0.57. The root-mean-square velocity is 1.11 × 10⁵ m/s.", "With one mean free path for all electrons, the resistivity times that path is 105 × 10⁻¹⁶ Ω m² at 18° from [101], 261 along b and 494 at 30° from [10−1], with a harmonic mean of 194.", "The mean plasma frequency is 0.00 eV for the majority spin and 0.57 eV for the minority spin, which add in squares. In this sum the two have 0.00 and 0.14 states per eV and atom. With one relaxation time, the current's spin polarisation is 100%, in favour of the minority spin.", "Each run chooses its own uniform k-mesh, which here has 9,728 points, so part of any difference from another run may be the mesh's.", "These figures depend on the U, and this method can leave a real Mott insulator metallic.", "VASP can't search for the lowest filling of the d orbitals, so it was started from the one that our DFT code found, and kept that."], "run_times": {"this_calculation": ["Our DFT code, r²SCAN+U single point, 3 runs (12 atoms, spin-polarised): from 10 s (36 k-points, light settings) to 30 s (60 k-points) on 4 vCPUs (Intel Xeon), summing to 63 s.", "Our DFT code, r²SCAN+U single point (12 atoms, 560 k-points, spin-polarised): 29 s on 16 vCPUs (Intel Xeon).", "Our DFT code, r²SCAN+U search for the lowest filling of the orbitals, 2 runs (12 atoms, 18 k-points, spin-polarised, light settings): 24 s to 2.2 min each on 4 vCPUs (Intel Xeon).", "BoltzTraP2, band interpolation and Boltzmann transport, 4 runs (12 atoms, 3 bands): from 3 s (131 irreducible k-points) to 32 s (2,517 irreducible k-points) on 4 vCPUs, summing to 43 s."]}}], "notes_on_the_results": {"notes": ["The plasma frequency is 0.99 eV at 17° from [101], 0.55 along b and 0.36 at 31° from [10−1], with a root mean square of 0.69.", "The resistivity times λ is 80.0 × 10⁻¹⁶ Ω m² at 20° from [101], 156 along b and 357 at 28° from [10−1], with a harmonic mean of 138.", "The mean plasma frequency is 0.00 eV for the majority spin and 0.69 eV for the minority spin, which add in squares. In these sums the two spins have 0.00 and 0.18 states per eV and atom. With one relaxation time, the current's spin polarisation is 100%, in favour of the minority spin.", "In this method it has few carriers, whose number rests on a slight overlap of the bands, so these figures are only rough.", "The remaining notes are on the crystal's structure and ground state.", "The crystal comes out as a metal with its U, which suits insulators: a U favours moments, and an order of charges or orbitals that would open a gap can be missed."]}, "run_times": {"this_property": ["Our DFT code, r²SCAN+U single point with band energies, 6 runs (12 atoms, 576 k-points, spin-polarised): from 40 s (bands at 131 k-points) to 67 s (bands at 461 k-points) on 16 vCPUs (Intel Xeon), summing to 5.6 min.", "BoltzTraP2, band interpolation and Boltzmann transport, 3 runs (12 atoms, 4 bands): from 3 s (131 irreducible k-points) to 6 s (922 irreducible k-points) on 4 vCPUs (AMD EPYC), summing to 13 s.", "Together these used 91 vCPU-minutes."]}}